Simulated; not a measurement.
{"formula": "VMoTe4", "space_group": "P-6m2", "property": "refractive index and optical absorption", "method": {"name": "r²SCAN+rVV10 by independent particles, moved to HSE06's gap, without excitons, local fields, phonons or spin–orbit coupling", "program": "dft", "known_error": "We have no test on magnets, and in our tests on 54 other crystals with direct gaps over 1.2 eV, it missed the refractive index measured below the gap by 3% on average."}, "notes": ["HSE06 can open a false gap in a magnetic chalcogenide, pnictide or intermetallic compound of V, Cr, Fe, Co or Ni that is really a metal, or make a real gap far too wide: in one of our tests three times the measured one.", "The onsets share the error of HSE06's gap. In our tests on 44 magnetic insulators of 3d metals, HSE06 missed the measured gap, mostly an edge of absorption, by 0.7 eV on average, and was usually too wide.", "The remaining notes are on the crystal's structure and ground state.", "r²SCAN+rVV10 can choose the wrong magnetic order, or give one to a crystal that really has none."], "caution": "Some of these results are doubtful; see the notes after them.", "values": {"refractive_index_at_long_wavelengths": 4.02, "electronic_permittivity": 16.2, "refractive_index_at_589_nm": 4.38, "refractive_index_at_589_nm_by_polarisation": {"across c": 4.74, "along c": 3.57}, "birefringence_at_long_wavelengths": 0.858, "birefringence_at_589_nm": 1.171, "abbe_number": null, "onset_of_direct_absorption_at_1_per_μm_eV": 0.88, "onset_above_band_gap_eV": 0.41, "onset_of_direct_absorption_at_10_per_μm_eV": 1.35, "direct_absorption_at_589_nm_per_μm": 28, "efficiency_of_an_ideal_solar_cell_0.5_μm_thick_by_direct_absorption_percent": 10.3}, "structure": {"cell": {"a": 3.571, "c": 14.067}, "sites": [["V", "1a", 0, 0, 0], ["Mo", "1d", "1/3", "2/3", 0.5], ["Te", "2g", 0, 0, 0.3732], ["Te", "2h", "1/3", "2/3", 0.1239]], "relaxed_in": "r²SCAN+rVV10", "starting_structure": "a calculated one from the Open Quantum Materials Database"}, "ground_state": {"method": "r²SCAN+rVV10", "program": "dft", "energy_above_hull_meV_per_atom": 70, "magnetic_order": "ferromagnetic", "kind_of_order_is_decided_in_this_method": false}, "notes_on_the_results": {"notes": ["Every transition is moved up by 0.35 eV, which makes the least direct gap 0.62 eV, as in HSE06. The band gap in HSE06 is 0.47 eV, and without phonons nothing is absorbed between the two.", "The transition across r²SCAN+rVV10's least direct gap, at K, is weak: its Kane energy 2|p|²/m is 0.02 eV, as a mean over polarisations (0.03 across c and 0.00 along c). The first transition at that point whose mean Kane energy is 1 eV or more lies 0.84 eV higher.", "Some polarisation reaches 1 per μm at 0.87 eV, and at 1.41 eV all of them do, a spread of 0.54 eV. By axis, it is first reached at 0.87 eV across c and 1.41 eV along c.", "Up to 8 eV, the mean ε₂, smoothed by 0.1 eV, has peaks of 11 at 1.6 eV, 14 at 2.3 eV, 17 at 3.4 eV and 18 at 4.3 eV.", "Light of 589 nm lies above the direct gap, so the index there is the real part of a complex one, which we haven't tested and which can change fast with the wavelength. The mean index doesn't rise from 656 nm to 486, where it is 4.28 and 3.96, so it has no Abbe number.", "Sunlight (AM1.5G) offers 66.8 mA/cm² above the band gap of 0.47 eV, of which a film 500 nm thick on a mirror, with no reflection at its front, absorbs 53.1 by direct transitions. With only the radiative loss of a perfect absorber with that gap, a film's efficiency would be 10.3%. That is as uncertain as the absorption near the edge.", "The shift exceeds the gap that it corrects, so the strength of the absorption near the edge is uncertain. Where that absorption is strong, the index is uncertain too, even at long wavelengths. In a magnet one shift for all transitions is crude, and those within an ion's own shell, which colour many such crystals, are missing. Local fields would lower the index and the absorption most for light polarised perpendicular to its layers. In our tests on four layered semiconductors, that index less the one within the layers was 0.2 to 0.6 too high, so a large birefringence may be half the real one, and a small one many times too small or of the wrong sign. If p, d or f levels of Te form a band edge, spin–orbit coupling mixes them, which can brighten a weak or forbidden transition, though not one that parity forbids, and can shrink the spread between polarisations.", "The remaining notes are on the crystal's structure and ground state.", "The magnetic order is undecided, since the lowest states are too close to rank with confidence.", "Calculated moments can open a gap as narrow as this crystal's in one that is really a metal, as r²SCAN's do in TaSe₂, though a real gap may also be wider."]}, "run_times": {"this_property": ["HSE06 single point with band energies, 3 runs (6 atoms, 72 k-points, spin-polarised): from 31 s (bands at 1 k-point) to 50 s (bands at 3 k-points) on 16 vCPUs (AMD EPYC), summing to 2.1 min.", "PBEsol+U single point (6 atoms, 16 k-points, spin-polarised): 14 s on 4 vCPUs (AMD EPYC).", "PBEsol+U search for the lowest filling of the orbitals (6 atoms, 16 k-points, spin-polarised, light settings): 1.9 min on 4 vCPUs (AMD EPYC).", "PBEsol+U single point, 3 runs (6 atoms, 16 k-points, spin-polarised): 6 to 9 s each on 4 vCPUs, summing to 24 s.", "r²SCAN+rVV10 single point with independent-particle optics (6 atoms, 484 k-points, 85 bands, k·p interpolation between the k-points, spin-polarised): 84 s on 4 vCPUs (AMD EPYC).", "r²SCAN+rVV10 single point with independent-particle optics (6 atoms, 484 k-points, 1 k-point for the optics, 19 empty bands, spin-polarised): 2.0 min on 4 vCPUs (Intel Xeon).", "Together these used 57 vCPU-minutes."]}}